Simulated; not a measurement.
{"material": "amorphous Si₄₄H₃₈B₁₈ at 1.761 g/cm³", "nominal_atomic_percent": {"B": 18.0, "H": 38.0, "Si": 44.0}, "how_its_cells_were_made": "Learned potentials (NEPs) cooled 6 melts of about 138 atoms (starting temperature 2200 to 2400 K) at 5.1 to 84 K/ps, at the stated density. Of several coolings of each, the amorphous one of lowest energy was annealed by the learned potential PET-MAD. The amorphous ones were 6 from NEP89. VASP, in r²SCAN+rVV10 without spin, then relaxed each glass's atoms at 0 K. Springs hindered gas molecules from forming while it was hot. The density is an input. So fast a quench leaves far more dangling bonds than a real film has, and the composition may really crystallise or unmix.", "caution": "Some of these results are doubtful; see the notes after them.", "cell": "Number 1 of 5. One cell's values scatter about the glass's.", "atoms_in_the_cell": {"B": 25, "H": 53, "Si": 61}, "structure": {"method": "A learned potential's quench, last relaxed in r²SCAN+rVV10 by our DFT code.", "cubic_cell_side_angstrom": 12.43, "positions_angstrom": {"B": [[0.82, 6.5, 5.5], [4.31, 11.64, 3.54], [0.47, 9.98, 11.37], [8.57, 0.98, 5.55], [11.36, 9.77, 10.59], [0.6, 5.89, 2.55], [5.77, 4.01, 11.78], [1.47, 5.63, 4.09], [11.5, 4.89, 2.48], [0.5, 4.35, 3.4], [11.82, 1.53, 5.74], [6.8, 0.95, 0.99], [0.74, 7.29, 3.83], [0.44, 4.77, 5.24], [12.02, 7.64, 5.2], [4.9, 3.7, 10.33], [4.62, 4.36, 0.74], [11.38, 8.23, 0.54], [4.03, 5.89, 1.3], [3.0, 4.68, 0.3], [0.31, 9.03, 9.75], [4.08, 3.4, 11.86], [11.4, 9.89, 12.36], [10.39, 8.66, 11.57], [0.43, 9.23, 0.55]], "H": [[10.87, 10.79, 0.49], [2.63, 5.44, 11.88], [11.11, 11.82, 2.78], [0.94, 8.06, 10.07], [2.05, 0.99, 4.34], [6.71, 3.38, 2.36], [1.24, 9.05, 11.96], [9.15, 3.55, 1.73], [0.22, 6.25, 11.38], [11.91, 7.94, 3.96], [2.16, 4.14, 0.94], [0.06, 0.57, 5.44], [1.27, 6.07, 1.59], [2.51, 9.43, 10.36], [11.87, 8.66, 5.79], [0.89, 9.96, 6.72], [0.45, 11.59, 9.42], [3.84, 7.29, 4.21], [6.76, 3.38, 11.97], [3.6, 3.88, 10.74], [4.4, 9.96, 0.09], [1.47, 8.17, 3.51], [3.85, 2.24, 12.04], [5.04, 11.78, 2.58], [12.2, 3.45, 7.72], [4.88, 3.69, 1.69], [0.68, 9.62, 8.79], [10.89, 7.89, 1.58], [12.35, 6.95, 2.71], [8.6, 10.56, 11.07], [1.13, 3.42, 2.99], [9.56, 9.51, 2.48], [4.15, 5.7, 2.58], [11.67, 4.01, 3.49], [0.23, 7.9, 0.58], [1.5, 2.31, 1.12], [3.42, 10.85, 3.36], [3.57, 2.03, 2.85], [1.37, 0.1, 0.18], [10.29, 12.07, 7.41], [1.14, 10.95, 11.32], [5.59, 0.94, 10.53], [3.7, 7.58, 10.76], [2.47, 10.67, 5.05], [2.68, 5.44, 9.78], [3.5, 6.94, 1.1], [7.58, 1.8, 0.61], [5.5, 8.23, 2.53], [9.98, 9.22, 4.73], [3.34, 6.01, 6.11], [1.02, 9.58, 1.51], [10.84, 10.65, 9.98], [5.85, 1.36, 1.61]], "Si": [[0.96, 2.05, 10.3], [10.2, 0.53, 2.46], [5.39, 11.82, 7.29], [12.02, 0.36, 9.51], [10.94, 8.09, 9.58], [5.14, 10.41, 11.29], [4.92, 1.98, 9.46], [8.25, 9.8, 1.82], [8.47, 8.55, 12.24], [6.89, 8.37, 3.06], [3.5, 5.84, 4.12], [9.66, 5.06, 11.73], [10.17, 1.72, 4.57], [9.03, 3.82, 4.55], [10.48, 3.79, 1.07], [10.2, 4.41, 9.5], [6.84, 9.16, 5.23], [3.6, 9.96, 9.54], [5.76, 1.66, 7.36], [4.29, 2.49, 5.74], [9.79, 5.78, 7.62], [3.16, 11.72, 8.12], [2.26, 6.73, 6.93], [10.92, 1.56, 0.47], [8.17, 4.48, 6.62], [3.5, 1.03, 3.98], [7.25, 8.86, 8.58], [10.08, 5.71, 3.64], [9.32, 8.08, 7.88], [7.38, 12.42, 4.37], [5.29, 5.24, 9.25], [6.34, 12.42, 11.73], [5.58, 11.17, 5.05], [11.23, 6.69, 11.42], [7.41, 11.18, 8.33], [5.83, 7.94, 6.95], [6.66, 8.72, 10.79], [10.06, 0.84, 10.74], [8.92, 11.71, 6.61], [2.05, 5.03, 8.5], [0.8, 1.47, 0.14], [6.09, 5.56, 6.98], [7.98, 6.31, 2.81], [9.12, 9.47, 5.92], [0.59, 3.04, 6.22], [8.06, 6.35, 0.48], [11.23, 5.82, 5.75], [2.75, 1.39, 8.99], [8.21, 11.87, 10.46], [9.54, 2.26, 8.89], [5.19, 4.5, 5.04], [0.08, 3.97, 9.22], [2.31, 10.33, 6.48], [5.81, 5.94, 0.18], [8.0, 12.15, 2.11], [7.97, 2.16, 7.12], [6.99, 4.27, 3.52], [3.61, 8.62, 7.51], [5.08, 7.02, 10.73], [11.12, 1.11, 7.54], [2.63, 3.0, 7.33]]}}, "density": {"method": "It's an input.", "g_per_cm3": 1.76}, "pressure": {"method": "The static pressure at that density, in r²SCAN+rVV10 by our DFT code.", "known_error": "It was within 1.5 GPa of VASP's in 19 films. It depends on the quench, and isn't a prediction of a deposited film's stress.", "gpa": 1.1}, "thermal_conductivity": {"method": "Calculated by the harmonic theory of Allen and Feldman, in r²SCAN+rVV10 without spin, by our plane-wave PAW DFT code. That relaxed the cell's atoms again at its volume, to 0.003 eV/Å, and found its force constants by perturbation theory, at 500 eV and the k-point (¼, ¼, ¼). They were interpolated to 4×4×4 wavevectors, with the long-ranged forces of the Born charges. A mode's diffusivity sums its couplings to the others by the heat flux, and we gave that sum's delta function a Gaussian's standard deviation of 1.2 meV, which is four spacings of the lower half of the modes. The modes have Bose–Einstein statistics, and the structure is frozen at every temperature. Anharmonicity, the long free paths of sound waves, any electrons' heat and a film's interfaces are left out.", "known_error": "It failed its check, and can read far too low. For 17 films of silicon nitride, silicon and carbon at room temperature, it gave a median 0.7 of the measured value, and 0.4 to 1.0 for eight in ten. It told them apart no better than one constant does. Hydrogenated silicon came out at a third of the measured value, and a bulk diamond-like carbon at under a tenth. Three carbon films read 0.8 to 1.5 at room temperature, and 0.4 to 0.9 at 100 K.", "at_300_k_w_per_m_k": 0.474, "along_x_y_and_z_at_300_k_w_per_m_k": [0.432, 0.481, 0.509], "by_temperature_w_per_m_k": {"100 K": 0.297, "150 K": 0.376, "200 K": 0.424, "250 K": 0.454, "300 K": 0.474, "400 K": 0.498, "500 K": 0.511, "600 K": 0.518}}, "dielectric_response": {"method": "Perturbation theory in r²SCAN+rVV10 by our DFT code, on a shifted 2×2×2 mesh, with the ions' part from the harmonic modes at Γ. One soft mode can dominate that part in a cell.", "known_error": "These weren't checked against measurements, and defect levels in a quenched cell's gap can inflate them. In 16 cells the electronic constant was a median 7% above that of a method in VASP, and the static one 11%.", "electronic_dielectric_constant": 8.62, "static_dielectric_constant": 10.7, "mean_born_charges_e": {"B": -0.23, "H": -0.41, "Si": 0.45}}, "notes_on_the_results": {"caution": ["Some or all of this glass's cells have partly unmixed, into domains about as wide as a cell. So the values can depend on the cell's size, and needn't be a uniform glass's."], "remarks": ["At this density 1 of the 6 melts ended with a large hole, or with no network that runs through the cell in all three directions, and is left out."]}, "run_times": ["r²SCAN+rVV10 relaxation, perturbation theory with a field and Allen–Feldman sums in our DFT code (139 atoms): 1,657 s on 16 vCPUs (AMD EPYC)."]}